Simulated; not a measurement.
{"formula": "Ac2GaSi", "space_group": "P2_1/m", "property": "orbital make-up of the electronic states", "method": {"name": "r²SCAN, with Löwdin's projections of the states", "program": "our DFT code", "known_error": "In our tests on 61 crystals, our DFT code and VASP agreed within 0.05 eV on a centre and 1 point on a share nine times in ten, but another choice of orbitals often changes a share by 10 to 60% of itself, and typically moves a centre by 0.1 eV, or by 0.3 for an early metal's d and 0.7 for a metal's p."}, "notes": ["Our DFT code projects the states on free atoms' orbitals, made orthogonal by Löwdin's method, and our own script averages over energy, so counts and shares are approximate.", "A shell's centre is the mean energy of the middle 80% of its filled states, over all its element's atoms, and its marks are the means around their 10% and 90% points. Its count includes its share of the bonds, so a formally empty shell has one too.", "Energies are from the Fermi level, and states are counted down to −12 eV, or −17 for Ac 6d, Ga 4s, Ga 4p and Si 3p. A shell may have gaps between its marks, so its centre is a mean and needn't be a level. Weight in a distant band can pull a mark far out, and the centre too.", "Densities of states are of both spins, and are converged to about 5%, except beside narrow peaks and in dips. Those at the Fermi level are averaged over about 0.1 eV, so beside a steep edge they take in its tail.", "The rest of the states lies in shells that aren't named, such as most elements' outer s, or in no orbital, as between the atoms. Most metals' empty p shells aren't projected on, so their neighbours' counts and shares take in part of that weight.", "The d shell of Ac is wide enough to take in part of the neighbours' states, so its weight in the filled states and at the Fermi level can be too high.", "The f shell of Ac is empty in the free atom, so its count is mixed in from other states, and its weight in the filled states and at the Fermi level depends much on the projection.", "The values leave out spin–orbit coupling.", "The remaining notes are on the crystal's structure and ground state.", "r²SCAN can give a metal moments that are too large, or that the real one lacks, and can choose the wrong order."], "values": {"filled_shells": {"Ac 6d": {"electrons_per_atom": 2.2, "centre_eV": -2.0, "lower_mark_eV": -7.7, "upper_mark_eV": -0.3}, "Ac 5f": {"electrons_per_atom": 0.3, "centre_eV": -2.39, "lower_mark_eV": -6.9, "upper_mark_eV": -0.4}, "Ga 4s": {"electrons_per_atom": 1.1, "centre_eV": -6.2, "lower_mark_eV": -8.9, "upper_mark_eV": -3.2}, "Ga 4p": {"electrons_per_atom": 2.2, "centre_eV": -2.4, "lower_mark_eV": -10.2, "upper_mark_eV": -0.6}, "Si 3p": {"electrons_per_atom": 2.8, "centre_eV": -2.32, "lower_mark_eV": -7.0, "upper_mark_eV": -0.9}}, "states_at_the_fermi_level_per_eV_per_atom": 0.44, "mean_states_per_eV_per_atom_in_ranges_from_the_fermi_level": {"−1.5 to 0 eV": 0.76, "−0.3 to 0 eV": 0.56, "0 to 0.3 eV": 0.4, "0 to 1.5 eV": 0.61}, "shares_at_the_fermi_level_percent": {"Ac 6d": 65, "Ga 4p": 11, "Ac 5f": 8, "Si 3p": 8, "Ga 4s": 1, "the rest": 8}, "states_at_the_fermi_level_per_eV_per_atom_of_its_element": {"Ac 6d": 0.57, "Ac 5f": 0.068, "Ga 4s": 0.011, "Ga 4p": 0.19, "Si 3p": 0.13}}, "structure": {"cell": {"a": 6.438, "b": 4.226, "c": 9.291, "beta": 108.55}, "sites": [["Ac", "2e", 0.2129, 0.25, 0.4287], ["Ac", "2e", 0.7172, 0.25, 0.9293], ["Ga", "2e", 0.6539, 0.25, 0.2808], ["Si", "2e", 0.1531, 0.25, 0.7832]], "relaxed_in": "r²SCAN", "starting_structure": "a calculated one from the Alexandria database"}, "ground_state": {"method": "r²SCAN", "program": "our DFT code", "energy_above_hull_meV_per_atom": 5, "magnetic_order": "ferrimagnetic"}, "notes_on_the_results": {"notes": ["Within 1.5 eV of the Fermi level the density of states, per eV and atom and averaged over about 0.1 eV, is highest (1.07) at −0.75 eV. It stays above half of that from −2.78 to −0.12 eV, which reaches beyond those 1.5 eV. Within 1.5 eV of the Fermi level it is lowest (0.37) at +0.20 eV."]}, "run_times": {"this_property": ["Our DFT code, r²SCAN single point with density of states, 2 runs (8 atoms, 216 k-points, 1,408-point k-mesh for the density of states, spin-polarised): 3.0 to 3.2 min each on 16 vCPUs (Intel Xeon)."]}}